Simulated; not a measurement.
{"formula": "AgGaSe2", "space_group": "I-42d", "property": "the elastic constants, and the bulk, shear and Young's moduli", "method": {"name": "small strains, starting from the crystal as relaxed in optB86b-vdW", "program": "VASP 6.6.1", "run_in": "optB86b-vdW", "as_run": ["VASP strained the relaxed crystal, in optB86b-vdW."], "in_general": "The cell is strained slightly along each independent direction, its atoms are relaxed, and the elastic constants are read from the stresses, in the ground state's own method and magnetic order. The moduli are Hill's means for a dense polycrystal at 0 K. They say how a perfect crystal gives at first, and nothing of when it yields or breaks. Our DFT code, VASP or ABINIT gives the forces and stresses, and our own scripts fit the constants to them. Outside our DFT code they also relax the atoms, and they correct VASP's stress for its cutoff."}, "notes": ["VASP strained the relaxed crystal, in optB86b-vdW."], "values": {"bulk_modulus_in_GPa": 54, "shear_modulus_in_GPa": 14, "Young's_modulus_in_GPa": 38}, "structure": {"cell": {"a": 6, "c": 11.141}, "sites": [["Ag", "4a", 0, 0, 0], ["Ga", "4b", 0, 0, 0.5], ["Se", "8d", 0.2769, 0.25, 0.125]], "relaxed_in": "optB86b-vdW", "starting_structure": "a measured one from the Crystallography Open Database"}, "notes_on_the_results": {"notes": ["Elastic constants in GPa (atoms relaxed under strains of about 1%, x along a and y in the plane of a and b): C₁₁ = 70.4, C₁₂ = 46.7, C₁₃ = 47.5, C₃₃ = 63.5, C₄₄ = 13.4, C₆₆ = 24.7.", "A polycrystal, by Hill's mean: bulk modulus 54.1 GPa, shear modulus 13.7 GPa, Young's modulus 38.0 GPa, Poisson's ratio 0.38."]}, "run_times": {"this_calculation": ["The learned potential PET-OMat, finite-difference Hessian to precondition DFT's relaxation, 5 runs (8 atoms): 6 to 9 s each on 4 vCPUs (AMD EPYC), summing to 42 s.", "VASP, optB86b-vdW relaxation in a fixed cell for the elastic constants, 5 runs (8 atoms, 12×12×12 k-mesh): from 5.9 min (2 steps) to 78 min (6 steps) on 16 vCPUs, summing to 2.9 h.", "VASP, optB86b-vdW single point for the elastic constants (8 atoms, 12×12×12 k-mesh): 4.1 min on 16 vCPUs (AMD EPYC).", "Together these used 48 vCPU-hours."]}}